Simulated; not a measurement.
{"formula": "Cs2KPtO2", "space_group": "Pnnm", "property": "relaxed structure and formation energy", "method": {"name": "r²SCAN+rVV10", "program": "dft"}, "notes": ["The values with spin–orbit coupling rest on a further run, with no atom moved and the spins started along c. All the others leave it out.", "The hull is built from a list of measured and predicted phases of these elements, in the same method. Most of those were relaxed by a learned potential and then loosely by DFT, which in a few left the potential's cell as it was.", "In our tests the cohesive energies of 22 transition metals missed by 0.4 eV per atom on average, and a compound carries its elements' errors in proportion.", "The formation energy is relative to bcc Cs, bcc K, fcc Pt and O₂ molecules.", "Our list of phases has no other structure of this formula, so none was compared.", "Without a U, the gap in r²SCAN+rVV10 of a compound with moments on an open d shell can be several times too narrow.", "The magnetic orders were compared without spin–orbit coupling, which is strong on Pt, and can change which is lowest.", "r²SCAN+rVV10 can choose the wrong magnetic order, or give one to a crystal that really has none."], "caution": "Some of these results are doubtful; see the notes after them.", "values": {"formation_energy_eV_per_atom": -1.064, "energy_above_hull_meV_per_atom": 55, "cohesive_energy_eV_per_atom": 3.45, "band_gap_eV": 0.18, "gap_is_direct": false, "least_direct_gap_eV": 0.29, "density_g_per_cm3": 5.87, "volume_Å3_per_atom": 25.09, "magnetic_order": "ferromagnetic", "kind_of_order_is_decided_in_this_method": false, "net_moment_μB_per_formula_unit": 1.0, "formation_energy_with_spin_orbit_eV_per_atom": -1.061, "band_gap_with_spin_orbit_eV": 0.21, "dimensions_of_bonding": 3, "is_polar": false, "nearest_neighbours_Å": {"Pt–O": 1.94, "K–O": 2.81, "Cs–O": 2.88}, "neighbours": {"Cs": "3 O (1 at 2.88 and 2 at 2.89 Å) [CsO₃, with angles of 96 and 128°]", "K": "4 O at 2.81 Å [KO₄ square, angles 81 to 99°]", "Pt": "2 O at 1.94 Å (180° apart)", "O": "1 Pt at 1.94 Å, 2 K at 2.81 Å and 3 Cs (1 at 2.88 and 2 at 2.89 Å) [OPtK₂Cs₃ octahedron, angles 79 to 105°]"}, "shortest_distances_of_other_pairs_Å": {"Cs–Pt": 3.56, "Cs–K": 3.64, "K–Pt": 3.8, "Cs–Cs": 3.8}, "lowest_mixture_of_other_formulas": [{"formula": "K2PtO2", "space_group": "Immm", "share_of_atoms": 0.417, "formation_energy_eV_per_atom": -1.243, "structure_is_by_analogy": true}, {"formula": "Cs2O", "space_group": "R-3m", "share_of_atoms": 0.35, "formation_energy_eV_per_atom": -1.195, "structure_is_from": "the Materials Project"}, {"formula": "Cs3PtO2", "space_group": "Pnnm", "share_of_atoms": 0.15, "formation_energy_eV_per_atom": -1.101, "structure_is_from": "OQMD"}, {"formula": "Cs3Pt7", "space_group": "P6/m", "share_of_atoms": 0.083, "formation_energy_eV_per_atom": -0.216, "structure_is_from": "our own calculations"}], "energy_above_that_mixture_meV_per_atom": 55}, "structure": {"cell": {"a": 6.288, "b": 11.185, "c": 4.281}, "sites": [["Cs", "4g", 0.3821, 0.2458, 0], ["K", "2a", 0, 0, 0], ["Pt", "2c", 0, 0.5, 0], ["O", "4g", 0.2618, 0.5923, 0]], "relaxed_in": "r²SCAN+rVV10", "before_relaxation": {"source": "a calculated one from the Alexandria database", "space_group": "Pnnm", "cell": {"a": 6.336, "b": 11.668, "c": 4.525}, "sites": [["Cs", "4g", 0.4087, 0.2298, 0], ["K", "2a", 0, 0, 0], ["Pt", "2c", 0, 0.5, 0], ["O", "4g", 0.2556, 0.5956, 0]]}}, "notes_on_the_results": {"notes": ["DFT reaches this structure both by itself and after a learned potential has taken the relaxation's first steps. No distortion of lower symmetry was looked for, except any that an order of spins or orbitals brings, so the crystal may be unstable against one.", "The magnetic order is undecided, since the lowest states are too close to rank with confidence.", "The gap depends on the order: in r²SCAN+rVV10 and on the same k-points, another state, with opposed spins and no net moment, has a gap that is 0.10 eV wider.", "The band gap is indirect, from a point near k = (0.5, 0.47, 0.2) to Γ. Both edges of the gap belong to the minority spin. The least direct gap within one spin lies at the zone-boundary point k = (0.5, 0.5, 0.5). Here k is in the reciprocal axes of the conventional cell.", "Spin–orbit coupling changes the gap by at most a third, and on average narrows the direct gaps by under a third of the least one, so the bands are taken not to be inverted by it."], "on_the_method": {"known_error": "On compounds with a large volume per atom in our tests, it missed measured formation enthalpies by 0.06 eV per atom and volumes by 1.7% on average. Its competing phases and elements may have used any of our builds. Put on one zero, their energies agreed within 0.13 meV per atom in nine of ten, but about one magnetic run in fifty ended in another state."}}, "run_times": {"relaxation_and_ground_state": ["The learned potential PET-MAD, first guess at the structure, which DFT may not use (12 atoms): 19 s on 4 vCPUs (AMD EPYC).", "r²SCAN+rVV10 single point, 7 runs (12 atoms): from 7 s (40 k-points, light settings) to 22 s (30 k-points, spin-polarised) on 4 vCPUs (Intel Xeon), summing to 96 s.", "r²SCAN+rVV10 single point, 9 runs (spin-polarised): from 9 s (24 atoms, 20 k-points, light settings) to 36 s (24 atoms, 60 k-points) on 16 vCPUs (Intel Xeon), summing to 3.1 min.", "r²SCAN+rVV10 relaxation, 2 runs (12 atoms, spin-polarised, 5 steps): 11 s (30 k-points) and 13 s (60 k-points) on 16 vCPUs (Intel Xeon).", "r²SCAN+rVV10 single point with band energies, 3 runs (12 atoms, spin-polarised): from 14 s (40 k-points, bands at 17 k-points) to 37 s (120 k-points, bands at 105 k-points) on 16 vCPUs (Intel Xeon), summing to 74 s.", "r²SCAN+rVV10+SOC single point with band energies, 2 runs (12 atoms, 40 k-points): 26 s (bands at 17 k-points) and 29 s (with a search for the band edges over many further k-points) on 16 vCPUs (Intel Xeon).", "Together these used 98 vCPU-minutes."]}}